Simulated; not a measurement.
{"formula": "Ba5SeS4", "space_group": "Immm", "property": "Seebeck coefficient against doping and temperature", "of": {"carriers": "holes"}, "method": {"name": "Boltzmann equation at a constant relaxation time, on r²SCAN's bands with spin–orbit coupling and without rVV10", "program": "The DFT code and BoltzTraP2 26.3.1", "known_error": "In our only tests with gaps over 1 eV in r²SCAN, on three oxides and TiCoSb, whose gaps reach 2.2 eV, it fell short of all 14 measured coefficients, typically by a third. Our checks add no k-points between the lines that a note describes, so a value can occasionally be off by several times what they show, above all where many bands cross near an edge, as in a supercell."}, "notes": ["Each mass is that of one parabolic band with as many holes and the same conductivity or Seebeck coefficient.", "The values without an axis are for grains of all orientations side by side.", "While one sign of carrier conducts, the coefficient depends on how the relaxation time changes with energy, and not on its length. The second set of values has scattering in proportion to the density of states, which in doped crystals missed measurements by more, nearly always falling short, and sometimes had the wrong sign.", "Doping only moves the Fermi level in the static crystal's bands, which is crude at 10²¹ per cm³. Phonon drag and polarons are left out, and whether the crystal can be so doped or so heated isn't calculated.", "The remaining notes are on the crystal's structure and ground state.", "The gap in r²SCAN+rVV10 is typically 20 to 30% too narrow, by our tests."], "caution": "Some of these results are doubtful; see the notes after them.", "values": {"net_doping_per_cm3": [1e+18, 1e+19, 1e+20, 1e+21], "seebeck_coefficient_microvolt_per_K": {"300 K": [610, 414, 232, 80], "600 K": [715, 517, 321, 141], "900 K": [773, 575, 378, 191]}, "seebeck_coefficient_with_scattering_by_density_of_states_microvolt_per_K": {"300 K": [486, 293, 130, 46], "600 K": [626, 428, 239, 87], "900 K": [695, 497, 302, 125]}, "seebeck_coefficient_by_axis_microvolt_per_K": {"a": {"300 K": [601, 406, 227, 103], "600 K": [732, 535, 340, 167], "900 K": [793, 594, 398, 209]}, "b": {"300 K": [617, 421, 239, 76], "600 K": [711, 513, 317, 131], "900 K": [763, 565, 367, 178]}, "c": {"300 K": [590, 394, 210, 66], "600 K": [705, 507, 313, 149], "900 K": [786, 588, 392, 216]}}, "conductivity_over_relaxation_time_1e18_per_ohm_m_s": {"300 K": [0.026, 0.26, 2.5, 20], "600 K": [0.02, 0.2, 2.0, 17], "900 K": [0.016, 0.16, 1.6, 14]}, "conductivity_over_relaxation_time_by_axis_1e18_per_ohm_m_s": {"a": {"300 K": [0.016, 0.16, 1.5, 12], "600 K": [0.013, 0.13, 1.3, 12], "900 K": [0.011, 0.11, 1.1, 11]}, "b": {"300 K": [0.05, 0.5, 4.9, 41], "600 K": [0.04, 0.4, 3.9, 33], "900 K": [0.031, 0.31, 3.1, 27]}, "c": {"300 K": [0.012, 0.12, 1.1, 6.8], "600 K": [0.0079, 0.079, 0.76, 6.1], "900 K": [0.0064, 0.064, 0.63, 5.7]}}, "fermi_level_below_the_valence_band_top_eV": {"300 K": [-0.1, -0.04, 0.02, 0.13], "600 K": [-0.29, -0.17, -0.05, 0.1], "900 K": [-0.5, -0.32, -0.14, 0.06]}, "conductivity_mass_in_electron_masses": {"300 K": [1.1, 1.1, 1.1, 1.4], "600 K": [1.4, 1.4, 1.4, 1.7], "900 K": [1.7, 1.7, 1.8, 2.0]}, "seebeck_mass_in_electron_masses": {"300 K": [2.5, 2.5, 2.7, 2.8], "600 K": [2.8, 2.8, 2.8, 2.8], "900 K": [2.9, 2.9, 2.9, 3.0]}, "highest_power_factor_over_relaxation_time_1e10_W_per_m_K2_s": {"300 K": 17, "600 K": 34, "900 K": 53}, "doping_at_that_power_factor_per_cm3": {"300 K": 4e+20, "600 K": 7e+20, "900 K": 1e+21}, "seebeck_coefficient_at_that_power_factor_microvolt_per_K": {"300 K": 145, "600 K": 166, "900 K": 191}, "gap_of_these_bands_eV": 2.39}, "structure": {"cell": {"a": 4.548, "b": 6.44, "c": 22.755}, "sites": [["Ba", "2a", 0, 0, 0], ["Ba", "4i", 0, 0, 0.1993], ["Ba", "4i", 0, 0, 0.3964], ["Se", "2d", 0.5, 0, 0.5], ["S", "4j", 0.5, 0, 0.1005], ["S", "4j", 0.5, 0, 0.2984]], "relaxed_in": "r²SCAN+rVV10", "starting_structure": "a calculated one from the Alexandria database"}, "ground_state": {"method": "r²SCAN+rVV10", "program": "dft", "energy_above_hull_meV_per_atom": 4, "magnetic_order": "none"}, "notes_on_the_results": {"notes": ["The bands have a gap of 2.39 eV, against a gap of 2.47 eV without spin–orbit coupling.", "Within 0.3 eV of their top, the valence bands have maxima at Γ (one valley), at Γ (one valley, 0.03 eV lower), at a point near k = (0.4, 0, 0) (2 valleys, 0.07 eV lower), at the zone-boundary point k = (0, 0, 1) (one valley, 0.13 eV lower) and further off at other points. Here k is in the reciprocal axes of the conventional cell. Valleys with a barrier of under 15 meV between them count as one. Where two bands cross, the interpolation can make the crossing look like a valley.", "The sums count the calculated bands' states within 1.2 eV of the band edges, with BoltzTraP2's limit on the Fermi function's argument (fd._FD_XMAX) set to 60. For the second set, our script finds the mean squared velocity at each energy in bins of 0.005 meV, on up to eight randomly shifted k-meshes.", "BoltzTraP2 interpolated the bands from 848 k-points that symmetry leaves distinct, and misses further points near the edges by about 1 meV. The crystal's lattice planes lie up to 11.4 Å apart, so each k-point near a band edge was put on a line of 16 across the zone, at right angles to those planes. As a check, the sums were repeated with lines of half as many, and with a Fourier series that is smoother from one line to the next, each time with other random shifts. That changes the given tables of Seebeck coefficients and conductivities by 3% or less, with a coefficient's size taken as at least 86 μV/K and at most 500.", "The highest power factor is sought among the dopings of 10¹⁷ to 10²¹ per cm³ that give the coefficient the carriers' own sign, and leave the Fermi level within 0.5 eV of the gap. At 900 K it is still rising at one of those limits."]}, "run_times": {"this_property": ["r²SCAN single point, 2 runs (10 atoms): 11 s (25 k-points) and 19 s (120 k-points) on 4 vCPUs (AMD EPYC).", "r²SCAN single point with band energies, 2 runs (10 atoms, 25 k-points): 11 s (bands at 20 k-points) and 16 s (bands at 52 k-points) on 4 vCPUs (AMD EPYC).", "r²SCAN+SOC single point with band energies, 3 runs (10 atoms, 25 k-points): from 13 s (bands at 32 k-points) to 51 s (bands at 163 k-points) on 16 vCPUs (AMD EPYC), summing to 1.7 min.", "r²SCAN+SOC single point with band energies, 3 runs (10 atoms, 25 k-points): from 98 s to 1.9 min (both of those: bands at 192 k-points) on 16 vCPUs (Intel Xeon), summing to 5.3 min.", "BoltzTraP2, band interpolation and Boltzmann transport, 3 runs (10 atoms, 17 bands): from 29 s (444 irreducible k-points) to 34 s (848 irreducible k-points) on 4 vCPUs (AMD EPYC), summing to 97 s.", "BoltzTraP2, band interpolation and search for valleys (10 atoms, 17 bands, 277 irreducible k-points): 3 s on 4 vCPUs (AMD EPYC).", "Together these used 2.0 vCPU-hours."]}}